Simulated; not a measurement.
{"formula": "Sr2Zn3F10", "space_group": "C2/m", "property": "orbital make-up of the electronic states", "method": {"name": "r²SCAN, with Löwdin's projections of the states", "program": "our DFT code", "known_error": "In our tests on 61 crystals, our DFT code and VASP agreed within 0.05 eV on a centre and 1 point on a share nine times in ten, but another choice of orbitals often changes a share by 10 to 60% of itself, and typically moves a centre by 0.1 eV, or by 0.3 for an early metal's d and 0.7 for a metal's p."}, "notes": ["Our DFT code projects the states on free atoms' orbitals, made orthogonal by Löwdin's method, and our own script averages over energy, so counts and shares are approximate.", "A shell's centre is the mean energy of the middle 80% of its filled states, over all its element's atoms, and its marks are the means around their 10% and 90% points. Its count includes its share of the bonds, so a formally empty shell has one too.", "What a shell has below the lowest energy that is counted, as in the 2s bands of N, O and F, is left out, so its count can be short.", "In our tests against measurement (in arXiv:1505.05245 and arXiv:2007.11150), r²SCAN put the d states of Zn and Cd 1.6 to 3.2 eV too high.", "Energies are from the valence-band top, and states are counted down to −12 eV, or −17 for Zn 3d. A shell may have gaps between its marks, so its centre is a mean and needn't be a level. Weight in a distant band can pull a mark far out, and the centre too.", "The shares of the highest filled and the lowest empty state are means over any states that are degenerate with them. Those within 0.3 eV can differ, since a flatter band nearby can outweigh that state.", "The empty d shell of Sr is projected on for the shares, and not for the counts.", "The d shell of Sr is wide enough to take in part of the neighbours' states, so its weight in the filled states can be too high.", "The remaining notes are on the crystal's structure and ground state.", "The gap of a halide in r²SCAN is typically 25 to 35% too narrow, by our tests."], "caution": "Some of these results are doubtful; see the notes after them.", "structure": {"cell": {"a": 18.15, "b": 5.91, "c": 7.525, "beta": 110.53}, "sites": [["Sr", "4i", 0.1151, 0, 0.7112], ["Sr", "4i", 0.2223, 0, 0.3217], ["Zn", "4g", 0, 0.2377, 0], ["Zn", "4i", 0.3234, 0, 0.9709], ["Zn", "4i", 0.4246, 0, 0.545], ["F", "4e", 0.25, 0.25, 0], ["F", "4h", 0, 0.2632, 0.5], ["F", "4i", 0.0082, 0, 0.1955], ["F", "4i", 0.2584, 0, 0.7018], ["F", "4i", 0.3645, 0, 0.2544], ["F", "4i", 0.4844, 0, 0.8187], ["F", "8j", 0.1158, 0.2255, 0.0454], ["F", "8j", 0.152, 0.2533, 0.4735]], "relaxed_in": "r²SCAN", "starting_structure": "a calculated one from the Alexandria database"}, "values": {"filled_shells": {"Zn 3d": {"electrons_per_atom": 10.0, "centre_eV": -3.06, "lower_mark_eV": -4.8, "upper_mark_eV": -0.9}, "F 2p": {"electrons_per_atom": 5.8, "centre_eV": -2.73, "lower_mark_eV": -4.8, "upper_mark_eV": -1.0}}, "shares_within_0.3_eV_of_the_valence_band_top_percent": {"F 2p": 59, "Zn 3d": 40, "the rest": 1}, "shares_within_0.3_eV_of_the_conduction_band_bottom_percent": {"F 2p": 6, "Sr 4d": 1, "the rest": 93}, "shares_of_the_highest_filled_state_percent": {"F 2p": 59, "Zn 3d": 40, "the rest": 1}, "shares_of_the_lowest_empty_state_percent": {"F 2p": 4, "the rest": 95}}, "ground_state": {"method": "r²SCAN", "program": "our DFT code", "energy_above_hull_meV_per_atom": 36, "magnetic_order": "none"}, "notes_on_the_results": {"notes": ["The rest of the states lies in shells that aren't named, such as most elements' outer s, or in no orbital, as between the atoms. At the conduction-band bottom it is so large that the named shells are a poor description. Most metals' empty p shells aren't projected on, so their neighbours' counts and shares take in part of that weight."]}, "run_times": {"this_property": ["Our DFT code, r²SCAN single point with density of states, 2 runs (30 atoms, 100 k-points, 800-point k-mesh for the density of states): 90 s to 1.7 min each on 16 vCPUs (AMD EPYC).", "Of these, the runs added for the analysis of the shells (methods run: r²SCAN) used 24 vCPU-minutes.", "Of these, the runs added for the analysis of the band edges (methods run: r²SCAN) used 27 vCPU-minutes.", "A calculation may also rest on runs that weren't added for it."]}}